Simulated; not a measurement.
{"material": "Cu₁₁Sb₃ with Bi on 3 of 6 Sb sites", "family": "alloyed compounds of solder joints and wire bonds", "design": {"compound": "Cu11Sb3", "pad_additive": "none", "pad_percent": 10, "solder_additive": "Bi", "solder_percent": 50}, "formula": "Cu22Sb3Bi3", "started_from": "a structure of the plain compound from a list of calculated crystals, which a learned potential may have relaxed", "space_group_of_that_start": "Amm2", "method": "r²SCAN, at 0 K, with the cell and atoms relaxed and without spin–orbit coupling", "check_against_measurements": {"summary": "For plain compounds the change of volume passed its check against diffraction, where differences between two missed by 1.6 percentage points (root mean square, 106 crystals), or 2.1 for those of Fe and Co (19). So did an additive's effect on it in alloys without Fe or Co, missing by 0.8 in 10 series. The heat was compared with calorimetry on 52 crystals, and on 11 additions, whose effects it missed by 3.7 kJ for each mole of atoms, against a bar of 2.5, and the energy above rivals is unchecked.", "properties": {"change of volume": {"bar": "missed, with an error in an additive's effect of 1.01 percentage points in alloys with Fe or Co, the only ones that missed, against a bar of 1 and 1.7 for predicting no change", "least_change_taken_as_resolved": "2.2 percentage points"}, "heat of reaction": {"bar": "missed, with an error in a change of 11 kJ for each mole of atoms, against a bar of 8 and 27 for predicting no change", "least_change_taken_as_resolved": "11.1 kJ/mol of atoms"}}}, "warnings": "The compound is in the lowest of the ordered structures that were tried, which isn't always the one that is known, and it may form only when hot or under pressure. Most measured compounds of Cu, Ni, Fe and Co give out more heat than is calculated, so a positive heat needn't mean that one doesn't form. The rivals are the elements and a list of binary compounds, calculated in the same way, with no solid solutions or ternary compounds. Phonons aren't tested.", "volume_change_on_forming_from_the_solid_elements_percent": -9.99, "heat_of_formation_kJ_per_mole_of_atoms": 13.64, "energy_above_its_rivals_kJ_per_mole_of_atoms": 13.64, "rivals_lowest_mixture_by_shares_of_the_atoms": {"Cu": 0.786, "Sb": 0.107, "Bi": 0.107}, "largest_move_of_an_atom_on_relaxing_angstrom": 0.52, "largest_strain_of_the_cells_shape_percent": 4.0, "passes_the_test_of_stability": false, "test_of_stability": "On relaxing, no atom moves by over 0.6 Å and the cell's shape strains by at most 12%. The crystal also lies at most 5 kJ for each mole of atoms above its rivals, or, if the compound without additives already lies above its own rivals, at most 5 kJ more than that.", "volume_cubic_angstrom_per_atom": 14.692, "density_g_per_cm3": 9.648, "structure_before_relaxing": {"cell_angstrom": [[4.8587, -4.3543, 0.0], [4.8587, 4.3543, 0.0], [-2.4294, 0.0, 9.7004]], "symbols": ["Cu", "Cu", "Cu", "Cu", "Cu", "Cu", "Cu", "Cu", "Cu", "Cu", "Cu", "Bi", "Sb", "Bi", "Cu", "Cu", "Cu", "Cu", "Cu", "Cu", "Cu", "Cu", "Cu", "Cu", "Cu", "Bi", "Sb", "Sb"], "fractional_positions": [[0.40175, 0.40175, -0.0], [0.21148, 0.21148, 0.14589], [0.13853, 0.13853, 0.85411], [0.27676, 0.27676, 0.42789], [0.06282, 0.06282, 0.57211], [0.61385, 0.11385, 0.14662], [0.54054, 0.04054, 0.85338], [0.68634, 0.18634, 0.43983], [0.46643, 0.96643, 0.56017], [0.4226, 0.9226, 0.2955], [0.27485, 0.77485, 0.7045], [0.33274, 0.83274, -0.0], [0.49356, 0.49356, 0.29163], [0.34775, 0.34775, 0.70837], [0.90175, 0.90175, -0.0], [0.71148, 0.71148, 0.14589], [0.63853, 0.63853, 0.85411], [0.77676, 0.77676, 0.42789], [0.56282, 0.56282, 0.57211], [0.11385, 0.61385, 0.14662], [0.04054, 0.54054, 0.85338], [0.18634, 0.68634, 0.43983], [0.96643, 0.46643, 0.56017], [0.9226, 0.4226, 0.2955], [0.77485, 0.27485, 0.7045], [0.83274, 0.33274, -0.0], [0.99356, 0.99356, 0.29163], [0.84775, 0.84775, 0.70837]]}, "structure_after_relaxing": {"cell_angstrom": [[5.0318, -4.1834, -0.0169], [5.0318, 4.1834, -0.0169], [-2.5494, 0.0, 9.7802]], "symbols": ["Cu", "Cu", "Cu", "Cu", "Cu", "Cu", "Cu", "Cu", "Cu", "Cu", "Cu", "Bi", "Sb", "Bi", "Cu", "Cu", "Cu", "Cu", "Cu", "Cu", "Cu", "Cu", "Cu", "Cu", "Cu", "Bi", "Sb", "Sb"], "fractional_positions": [[0.35317, 0.35317, 0.00823], [0.20826, 0.20826, 0.1713], [0.13446, 0.13446, 0.82907], [0.28479, 0.28479, 0.43186], [0.07251, 0.07251, 0.55646], [0.60045, 0.10088, 0.15836], [0.53836, 0.03438, 0.85643], [0.68557, 0.18837, 0.43736], [0.47671, 0.96941, 0.55961], [0.42809, 0.92656, 0.30799], [0.28824, 0.79635, 0.69093], [0.33455, 0.82441, -0.00433], [0.49423, 0.49423, 0.28438], [0.36176, 0.36176, 0.71288], [0.8577, 0.8577, 0.00876], [0.71399, 0.71399, 0.17705], [0.64603, 0.64603, 0.8181], [0.79067, 0.79067, 0.43779], [0.57277, 0.57277, 0.55589], [0.10088, 0.60045, 0.15836], [0.03438, 0.53836, 0.85643], [0.18837, 0.68557, 0.43736], [0.96941, 0.47671, 0.55961], [0.92656, 0.42809, 0.30799], [0.79635, 0.28824, 0.69093], [0.82441, 0.33455, -0.00433], [0.99493, 0.99493, 0.28522], [0.86242, 0.86242, 0.71032]]}, "additives_sites": "One ordered arrangement, the lowest that the learned potential PET-MAD found on relaxing candidates. It also gave the starting volume.", "unused_percentage": "Where the design's additive is \"none\", nothing is added, and the percentage beside it has no effect.", "run_times": ["search of arrangements with the learned potential PET-MAD (28 atoms): 67 s on 16 vCPUs (AMD EPYC).", "r²SCAN relaxation of the cell, 2 runs (28 atoms): 2,719 to 4,246 s each on 16 vCPUs (Intel Xeon).", "r²SCAN bands in the DFT code (28 atoms): 222 s on 16 vCPUs (AMD EPYC)."]}